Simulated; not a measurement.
{"formula": "Sc2VTe4", "space_group": "Cm", "property": "magnetic ordering temperature, exchange couplings and magnons", "method": {"name": "r²SCAN+rVV10 fit to collinear orders' energies, with a classical Monte Carlo", "program": "The DFT code and UppASD 6.0.2", "known_error": "On insulators in our tests, it came within a quarter of the measured ordering temperature for 8 of 17, and was mostly too high."}, "notes": ["The couplings are from the energies of collinear orders, with the relaxed crystal held. 18 runs were made, in cells of up to 28 atoms. The k-meshes have 30 to 64 points.", "The Curie–Weiss temperature is much rougher than an ordering temperature, and can have the wrong sign where couplings compete.", "A coupling's neighbours are the number of such pairs that an atom of its first site has, on average.", "With the same couplings, quantum spins S would have mean-field and Curie–Weiss temperatures (S + 1)/S times as large as these classical ones.", "The values leave out spin–orbit coupling.", "The remaining notes are on the crystal's structure and ground state.", "Without a U, the gap in r²SCAN+rVV10 of a compound with moments on an open d shell can be several times too narrow.", "With spin–orbit coupling a gap in r²SCAN+rVV10 is usually too narrow, so it needn't be nearer the real one than the gap without.", "r²SCAN+rVV10 can choose the wrong magnetic order, or give one to a crystal that really has none."], "caution": "Some of these results are doubtful; see the notes after them.", "values": {"neel_temperature_K": 25, "mean_field_temperature_K": 95, "curie_weiss_temperature_K": -117, "model_keeps_the_order": true, "magnon_bandwidth_meV": 16, "fastest_magnon_speed_km_per_s": 9.4, "mean_spins_with_what_they_induce_μB": {"V": 3.0}, "chief_couplings": [{"pair": "V–V", "distance_Å": 4.06, "neighbours": 2, "spins": "opposed", "J_meV": -12.2}, {"pair": "V–V", "distance_Å": 7.11, "neighbours": 2, "spins": "parallel", "J_meV": -0.5}, {"pair": "V–V", "distance_Å": 7.75, "neighbours": 4, "spins": "half opposed", "J_meV": 0.7}, {"pair": "V–V", "distance_Å": 7.88, "neighbours": 4, "spins": "half opposed", "J_meV": -0.46}, {"pair": "V–V", "distance_Å": 8.12, "neighbours": 2, "spins": "parallel", "J_meV": -1.1}, {"pair": "V–V", "distance_Å": 8.18, "neighbours": 4, "spins": "opposed", "J_meV": -0.8}]}, "structure": {"cell": {"a": 14.959, "b": 4.059, "c": 7.108, "beta": 117.18}, "sites": [["Sc", "2a", 0, 0, 0], ["Sc", "2a", 0.2602, 0, 0.2872], ["V", "2a", 0.5125, 0, 0.5727], ["Te", "2a", 0.139, 0, 0.8323], ["Te", "2a", 0.3717, 0, 0.7386], ["Te", "2a", 0.6246, 0, 0.3267], ["Te", "2a", 0.8949, 0, 0.2702]], "relaxed_in": "r²SCAN+rVV10", "starting_structure": "a calculated one, made by putting other elements into a structure from the Materials Project or the Crystallography Open Database and relaxing it with the learned potential PET-OMat"}, "ground_state": {"method": "r²SCAN+rVV10", "program": "dft", "energy_above_hull_meV_per_atom": 11, "magnetic_order": "antiferromagnetic"}, "notes_on_the_results": {"notes": ["They are fitted to E = −Σ J e·e over pairs of unit vectors, so a positive J favours parallel spins. There are 6 couplings, out to 8.2 Å, which take in those of longer bonds. The fit misses the energies by 0.25 meV per spin, where those energies span 28 meV per spin.", "All of one atom's couplings add up to: V +24.4 meV. In such a sum each counts as positive where it favours this order. In the model, parallel spins lie 27 meV per spin above this order, with the structure held.", "In the model this order is stable against every small turn, so no spiral, canting or other order lies lower.", "In one direction its order has next to no stiffness, since its layers or chains are hardly coupled or since couplings cancel, and a lone layer or chain of such spins never quite orders. So the Monte Carlo's figure is only an estimate: the temperature at which the order spreads across the finite sample that was simulated, or across one of its layers. Whether and where the real crystal orders would depend on its anisotropy and on quantum fluctuations, which are left out.", "The magnons are from linear spin-wave theory without anisotropy. The long waves' speed in the slowest direction couldn't be settled."]}, "run_times": {"this_property": ["r²SCAN+rVV10 single point, 18 runs (spin-polarised): from 14 s (14 atoms, 54 k-points) to 94 s (28 atoms, 30 k-points) on 16 vCPUs (AMD EPYC), summing to 11 min.", "UppASD, classical Heisenberg Monte Carlo temperature scan with the model's ground state and spin waves (2 spins and 18 couplings per cell, supercells of some thousands of spins): 32 s on 16 vCPUs (AMD EPYC).", "Together these used 3.0 vCPU-hours."]}}